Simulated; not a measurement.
{"formula": "HfZrO4", "space_group": "P2_1/c", "property": "effective masses", "method": {"name": "r²SCAN without spin–orbit coupling or phonons, as the bare bands' conductivity masses, averaged over each edge's carriers at 300 K", "program": "The DFT code and BoltzTraP2 26.3.1", "known_error": "In our tests against HSE06 with spin–orbit coupling, r²SCAN's mean masses were 8% off for the electrons of 12 semiconductors and 13% off for the holes of nine, which were mostly too light."}, "notes": ["A carrier's mass is the harmonic mean over directions.", "The distance to the next band is the least at one k-point, among the states within 0.1 eV of the edge.", "The remaining notes are on the crystal's structure and ground state.", "The gap in r²SCAN is typically 20 to 30% too narrow, by our tests."], "caution": "The crystal's structure or ground state is in some doubt; see the notes after the results.", "values": {"electron_mass_mₑ": 1.0, "electron_masses_by_direction_mₑ": {"at 17° from the normal to the ab plane": 0.87, "at 17° from a": 1.1, "along b": 1.2}, "electron_density_of_states_mass_mₑ": 1.9, "effective_density_of_conduction_states_at_300_K_per_cm3": 6.4e+19, "conduction_bottom_at": "Γ", "distance_to_the_next_conduction_band_eV": 0.0, "hole_mass_mₑ": 2.0, "hole_masses_by_direction_mₑ": {"at 33° from a": 1.9, "along b": 1.9, "at 33° from the normal to the ab plane": 2.2}, "hole_density_of_states_mass_mₑ": 2.0, "effective_density_of_valence_states_at_300_K_per_cm3": 7.1e+19, "valence_top_at": "Γ", "distance_to_the_next_valence_band_eV": 0.47}, "structure": {"cell": {"a": 5.834, "b": 4.853, "c": 5.833, "beta": 112.55}, "sites": [["Hf", "2a", 0, 0, 0], ["Zr", "2d", 0.5, 0, 0.5], ["O", "4e", 0.151, 0.1963, 0.3452], ["O", "4e", 0.3456, 0.6929, 0.6507]], "relaxed_in": "r²SCAN", "starting_structure": "a calculated one from the Materials Project"}, "ground_state": {"method": "r²SCAN", "program": "dft", "energy_above_hull_meV_per_atom": 52, "magnetic_order": "none"}, "notes_on_the_results": {"notes": ["Two bands meet at the conduction bottom.", "The remaining notes are on the crystal's structure and ground state.", "Another structure of this formula, one from the Materials Project in space group I4_1md, lies 14 meV per atom below the crystal."]}, "run_times": {"this_property": ["r²SCAN single point with band energies (12 atoms, 64 k-points, bands at 108 k-points): 12 s on 4 vCPUs (AMD EPYC).", "r²SCAN single point with band energies, 4 runs (12 atoms, 64 k-points): from 7 s (bands at 259 k-points) to 10 s (bands at 320 k-points) on 16 vCPUs (AMD EPYC), summing to 35 s.", "BoltzTraP2, band interpolation and Boltzmann transport (12 atoms, 7 bands, 629 irreducible k-points): 10 s on 4 vCPUs (Intel Xeon).", "Together these used 11 vCPU-minutes."]}}